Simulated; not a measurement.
{"formula": "Ba4In3", "space_group": "R-3m", "property": "plasma frequency and Fermi velocity", "method": {"name": "r²SCAN", "program": "The DFT code and BoltzTraP2 26.3.1", "known_error": "In our tests on 28 metals, its plasma frequencies missed the measured ones by 13% in the median and were mostly too high, most of all in the magnets Fe and FeSn, at 1.7 and 2.6 times the measured."}, "notes": ["BoltzTraP2 interpolated the bands from 3818 irreducible k-points. The sums over the Fermi surface are at 300 K, without spin–orbit coupling. The plasma frequency is Drude's, unscreened. All electrons are taken to have one mean free path λ, which isn't calculated. Correlations that make electrons heavier are left out.", "These are the figures of the magnetic order that is given, and can change much with that order."], "caution": "The crystal's structure or ground state is in some doubt; see the notes after the results.", "values": {"plasma_frequency_eV": 1.51, "rms_fermi_velocity_1e5_m_per_s": 2.82, "resistivity_times_mean_free_path_1e-16_ohm_m2": 67.0, "lowest_plasma_frequency_eV": 1.31, "highest_plasma_frequency_eV": 1.6, "resistivity_times_mean_free_path_along_best_axis_1e-16_ohm_m2": 60.3, "resistivity_times_mean_free_path_along_worst_axis_1e-16_ohm_m2": 86.0, "spin_polarisation_of_current_percent": -99}, "structure": {"cell": {"a": 6.025, "c": 29.436}, "sites": [["Ba", "6c", 0, 0, 0.1244], ["Ba", "6c", 0, 0, 0.3761], ["In", "3a", 0, 0, 0], ["In", "6c", 0, 0, 0.2524]], "relaxed_in": "r²SCAN", "starting_structure": "a calculated one from the Alexandria database"}, "ground_state": {"method": "r²SCAN", "program": "dft", "energy_above_hull_meV_per_atom": 60, "magnetic_order": "ferrimagnetic"}, "notes_on_the_results": {"notes": ["The plasma frequency is 1.60 eV in the ab plane and 1.31 along c, with a root mean square of 1.51.", "The resistivity times λ is 60.3 × 10⁻¹⁶ Ω m² in the ab plane and 86.0 along c, with a harmonic mean of 67.0.", "The mean plasma frequency is 0.12 eV for the majority spin and 1.51 eV for the minority spin, which add in squares. In these sums the two spins have 0.01 and 0.48 states per eV and atom, with root-mean-square velocities of 1.80 and 2.83 × 10⁵ m/s. With one relaxation time, the current's spin polarisation is 99%, in favour of the minority spin.", "The remaining notes are on the crystal's structure and ground state.", "Only some starts reach its moments, and DFT often gives such a metal moments that the real one lacks, so this one's may not be real."]}, "run_times": {"this_property": ["r²SCAN single point with band energies, 13 runs (7 atoms, 256 k-points, spin-polarised): from 15 s (bands at 35 k-points) to 83 s (bands at 1,273 k-points) on 16 vCPUs (AMD EPYC), summing to 8.9 min.", "BoltzTraP2, band interpolation and Boltzmann transport, 5 runs (7 atoms): from 3 s (9 bands, 35 irreducible k-points) to 10 s (10 bands, 1,248 irreducible k-points) on 4 vCPUs (AMD EPYC), summing to 24 s.", "BoltzTraP2, band interpolation and Boltzmann transport (7 atoms, 10 bands, 3,818 irreducible k-points): 60 s on 32 vCPUs (AMD EPYC).", "Together these used 2.9 vCPU-hours."]}}